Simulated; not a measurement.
{"formula": "PtP2S6", "space_group": "C2", "property": "point defect", "of": {"defect": "interstitial H"}, "method": {"name": "r²SCAN+rVV10 supercell at one k-point, searched from several starting structures in PBEsol, corrected for its size, and set against HSE06's band edges", "program": "VASP 6.6.1, with our DFT code for the band edges and the permittivity, and pydefect 0.10.1 for the correction"}, "notes": ["Charges from +3 to −1 were calculated, in a supercell of 54 atoms whose images lie 10.0 Å apart. There, at one mean-value k-point, away from Γ, VASP relaxed 18 defect structures with PBEsol, and then, with r²SCAN+rVV10, the best at each charge that the defect held. A relaxation stops, often at its first step in the second functional, once it is predicted to gain under 4 meV more in the first or 8 meV in the second, and that gain is counted. One that runs out of steps may have up to 50 meV left. The size correction (after Kumagai and Oba) uses a static permittivity of 5.3 to 11.5 by axis.", "Only its likeliest places were calculated, so a lower one may have been missed. Only the nearest neighbours are listed, so longer bonds may be left out.", "The remaining notes are on the crystal's structure and ground state.", "The gap in r²SCAN+rVV10 is typically 20 to 30% too narrow, by our tests."], "caution": "Some of these results are doubtful; see the notes after them.", "structure": {"cell": {"a": 5.784, "b": 10.016, "c": 6.705, "beta": 106.22}, "sites": [["Pt", "2a", 0, 0, 0], ["P", "4c", 0.0548, 0.6667, 0.1679], ["S", "4c", 0.2378, 0.8411, 0.2447], ["S", "4c", 0.2372, 0.1596, 0.2427], ["S", "4c", 0.2398, -0.0002, 0.7568]], "relaxed_in": "r²SCAN+rVV10", "starting_structure": "a calculated one from the Alexandria database"}, "values": {"host_band_gap_eV": 1.91, "stable_charges": [1, 0, -1], "transition_levels": [{"charges": "+1/0", "above_valence_band_eV": 1.42, "below_conduction_band_eV": 0.49}, {"charges": "0/-1", "above_valence_band_eV": 1.67, "below_conduction_band_eV": 0.24}], "formation_energy_with_fermi_level_at_valence_band_top_eV": {"+1": -0.16, "0": 1.27, "-1": 2.93}, "formation_energy_with_fermi_level_in_mid_gap_eV": 0.8, "growth_for_these_energies": {"favours_the_defect": "most", "chemical_potentials_from_elements_at_0_K_eV": {"H": -0.71}, "in_equilibrium_with": ["H₂ gas at 1000 K and 1 bar"]}, "unpaired_electrons": {"+1": 0, "0": 1, "-1": 0}, "capture_of_a_carrier": {"charge_before": 0, "captures": "hole", "zero_phonon_line_eV": 1.42, "relaxation_energy_eV": 0.58, "mean_phonon_energy_meV": null, "huang_rhys_factor": null, "classical_barrier_to_nonradiative_capture_eV": null, "emission_peak_if_radiative_eV": 0.84, "emission_width_at_300_K_eV": 0.43}}, "ground_state": {"method": "r²SCAN+rVV10", "program": "our DFT code", "energy_above_hull_meV_per_atom": 8, "magnetic_order": "none"}, "notes_on_the_results": {"notes": ["Aligned by the mean electrostatic potential, HSE06's valence-band top lies 0.40 eV below r²SCAN+rVV10's, and its conduction-band bottom 0.24 eV above r²SCAN+rVV10's, whose gap is 1.27 eV with the supercell's settings. These values leave out spin–orbit coupling, which narrows the ground state's gap by 0.06 eV. Unless it is said below, a deep level stays put while those edges move, so its depth changes by that edge's shift.", "At a charge of +1, it has 1 S at 1.38 Å. At a charge of 0, with one unpaired electron and 52% of the atoms' spin on one Pt, it has 1 S at 1.37 Å. At a charge of −1, it has 1 S at 1.36 Å.", "At a charge of 0 the defect can capture a hole from the valence-band top, which frees 1.42 eV. The atoms then rearrange, by 7.4 amu^½ Å in mass-weighted distance, and give 0.58 eV to phonons, so the emission peaks at 0.84 eV. Of that relaxation, 0.10 eV is the correction for the cell's size, mostly for the ions' polarisation beyond it. The motion and its forces are only those within the cell. An atom moves by 1.5 Å or more, so that distance is too long if a like site lies nearer. By the forces that set off that motion, the phonons' mean energy is 28 meV, and so the Huang–Rhys factor is 20. That makes the band 0.30 eV wide at half its height in the cold, and 0.43 eV at 300 K. The two states' parabolas cross 0.30 eV up, which is the classical barrier to capture without light. Any error in HSE06's gap passes into these energies. One pair of parabolas doesn't describe so long a move, so the phonons' energy, the Huang–Rhys factor and the barrier can't be trusted. In our tests in GaN, this method's emission peaks were 0.15 to 0.9 eV too low.", "H is bonded at −1 as it is at +1, so it isn't a hydride there, and the two electrons are on the host.", "H₂ is taken as no richer than at 1000 K and 1 bar, and all else is at 0 K. Steam and hydrogen's other gaseous compounds are counted only as solids at 0 K, so in a crystal that hydrogen reduces easily the true formation energy is higher. With the Fermi level less than 0.16 eV above the valence-band top its energy is below zero, so it would form until it had pushed the Fermi level back."], "on_the_method": {"known_error": "This sort of defect wasn't checked systematically, but donors' levels deeper than 0.1 eV were 0.4 eV from measured ones on average, and anion vacancies' 0.6 eV; formation energies were 0.5 eV off for Schottky and Frenkel pairs, nearly all in halides, and a like calculation of neutral oxygen vacancies was 0.8 eV off."}}, "run_times": {"this_property": ["Our DFT code, r²SCAN single point, 2 runs (9 atoms): 7 s (48 k-points) and 19 s (192 k-points) on 4 vCPUs (AMD EPYC).", "Our DFT code, r²SCAN single point with band energies, 3 runs (9 atoms, 48 k-points): from 9 s (bands at 10 k-points) to 23 s (bands at 120 k-points) on 4 vCPUs (AMD EPYC), summing to 44 s.", "Our DFT code, HSE06 single point with band energies (9 atoms, 100 k-points, bands at 8 k-points): 1.9 min on 16 vCPUs (Intel Xeon).", "Our DFT code, r²SCAN single point with band energies (9 atoms, 100 k-points, bands at 4 k-points): 11 s on 4 vCPUs (Intel Xeon).", "Our DFT code, r²SCAN DFPT Γ-point phonons, permittivity and Born charges with their ground state (9 atoms, 108 k-points, further k-points of its own for the field's response): 54 s on 16 vCPUs (Intel Xeon).", "pydefect, finite-size charge corrections, 20 runs: 2 to 4 s each on 4 vCPUs, summing to 55 s.", "Its runs, timed or not, include those on the perfect crystal, and any on an element, but not those behind its hull of competing phases."]}}